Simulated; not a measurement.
{"formula": "CaScS2F", "space_group": "P4/nmm", "property": "surface energy and band edges", "of": {"face": "(1 0 0)", "termination": "CaScS2F, with CaScS2F at 1.87 Å beneath it as cut"}, "method": {"name": "r²SCAN on a slab, with HSE06 for the band edges that are marked so", "program": "dft", "known_error": "In our tests on ten faces, ionisation energies were on average 0.4 eV off in HSE06 and 0.8 in r²SCAN, and up to 1.1 and 1.7 too low (MgO), and seven faces' affinities 0.3 and 0.4 eV off on average, and up to 0.9 and 1.2; the surface energy is untested."}, "notes": ["The band edges are the crystal's own, and leave out the face's states in the gap.", "The cut breaks 8.1 Ca–S (2.97 Å), 8.1 Sc–S (2.68 Å) and 4.0 Ca–F (2.31 Å) bonds per nm², for the two new faces together.", "The slab is bare and stoichiometric. A learned potential (PET-OMat) chose its cut and starting positions, from which r²SCAN relaxed it, with its middle held. A reconstruction may have been missed."], "caution": "Some of these results are doubtful; see the notes after them.", "structure": {"origin_choice": 2, "cell": {"a": 3.747, "c": 13.193}, "sites": [["Ca", "2c", 0.25, 0.25, 0.1031], ["Sc", "2c", 0.25, 0.25, 0.6191], ["S", "2c", 0.25, 0.25, 0.4098], ["S", "2c", 0.25, 0.25, 0.7957], ["F", "2a", 0.75, 0.25, 0]], "relaxed_in": "r²SCAN", "starting_structure": "a calculated one from the Alexandria database", "slab": {"atoms": 50, "thickness_A": 18.7, "surface_cell": {"a": 3.75, "b": 13.19, "gamma": 90.0}}}, "values": {"surface_energy_J_per_m2": 0.5, "ionisation_energy_eV": 6.45, "electron_affinity_eV": 5.96, "ionisation_energy_hse06_eV": 6.82, "electron_affinity_hse06_eV": 5.79, "gap_at_face_eV": 0.38, "filled_surface_states_above_valence_top_eV": 0.11, "tensile_surface_stress_averaged_over_directions_N_per_m": 1.0, "outer_atoms_move_out_from_slab_middle_A": {"Ca": 0.06, "Sc": -0.37, "S": {"least": -0.13, "greatest": 0.38}, "F": 1.02}}, "ground_state": {"method": "r²SCAN", "program": "dft", "energy_above_hull_meV_per_atom": 70, "magnetic_order": "none"}, "notes_on_the_results": {"notes": ["Relaxing forms new Sc–S bonds of 2.46 Å in place of severed ones.", "It moves S atoms by up to 2.1 Å, so the values are of a face that has rearranged, and may no longer end as it was cut.", "The surface energy isn't converged with thickness: a thinner slab gives 0.59 J/m².", "The remaining notes are on the crystal's structure and ground state.", "In r²SCAN, a gap as narrow as this crystal's is often half the real one, or less."]}, "run_times": {"this_property": ["The learned potential PET-OMat, first guess at the structure, which DFT may not use (10 atoms): 8 s on 4 vCPUs (Intel Xeon).", "The learned potential PET-OMat, screening and relaxations of candidate slabs, 3 runs (at most 128 atoms): from 20 s (1 face) to 4.3 min (13 faces) on 16 vCPUs, summing to 5.4 min.", "r²SCAN relaxation in a fixed cell, 5 runs (cell with vacuum): from 8 s (20 atoms, 36 k-points, 2 steps) to 61 s (60 atoms, 10 k-points, 5 steps) on 16 vCPUs (Intel Xeon), summing to 3.7 min.", "r²SCAN relaxation in a fixed cell (10 atoms, 36 k-points, cell with vacuum, 4 steps): 26 s on 4 vCPUs (Intel Xeon).", "r²SCAN single point, 5 runs (cell with vacuum): from 12 s (40 atoms, 8 k-points) to 85 s (60 atoms, 18 k-points) on 16 vCPUs, summing to 3.4 min.", "r²SCAN single point, 7 runs: from 6 s (10 atoms, 25 k-points, cell with vacuum) to 38 s (30 atoms, 10 k-points, cell with vacuum) on 4 vCPUs (Intel Xeon), summing to 2.5 min.", "r²SCAN single point with band energies, 3 runs (cell with vacuum): from 7 s (20 atoms, 64 k-points, bands at 23 k-points) to 91 s (60 atoms, 18 k-points, bands at 18 k-points) on 16 vCPUs, summing to 2.2 min.", "r²SCAN single point with band energies, 2 runs (10 atoms, bands at 1 k-point): 11 s (98 k-points) and 19 s (128 k-points) on 4 vCPUs (Intel Xeon).", "HSE06 single point, 4 runs: from 8 s (10 atoms, 98 k-points) to 87 s (40 atoms, 8 k-points, cell with vacuum) on 16 vCPUs, summing to 3.1 min.", "Together these used 5.0 vCPU-hours.", "These runs were for 3 cuts of its faces together."]}}